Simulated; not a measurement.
{"formula": "NiFeSe4", "space_group": "C2/m", "property": "magnetic ground state among collinear orders", "method": {"name": "r²SCAN+rVV10", "program": "dft", "known_error": "On metals of V to Ni other than oxides and halides in our tests, it told rightly whether a magnet has a net moment or is an antiferromagnet in 82 of 96, made strong magnets' net moments 14% too large on average, and gave moments to 13 of 22 that have no magnetic order. Its competing phases and elements may have used any of our builds. Put on one zero, their energies agreed within 0.13 meV per atom in nine of ten, but about one magnetic run in fifty ended in another state."}, "notes": ["The moments are spins alone, and a site's is that within a sphere whose radius is about 0.4 of its atom's shortest bond.", "Plain r²SCAN's moments in the antiferromagnetic metals that we tested were about right where the measured ones are large, but 1 to 2 μB too high where those are about 2 μB or less. Plain r²SCAN also gives moments, small or large, to many metals that have no magnetic order.", "Without a U, r²SCAN+rVV10 can turn an insulating sulfide or selenide with moments into a metal, as r²SCAN did GaV₄S₈ in our tests, though most such metals had no gap in HSE06 either."], "caution": "Some of these results are doubtful; see the notes after them.", "values": {"magnetic_order": "antiferromagnetic", "kind_of_order_is_decided_in_this_method": true, "net_moment_μB_per_formula_unit": 0.0, "site_moments_μB": {"Ni": [0.22, -0.22], "Fe": [1.83, -1.83]}, "list_of_orders": [{"order": "the ground state's order (spins opposed in none of the Fe–Fe pairs at 3.48 Å, none at 6.15 Å and all at 6.29 Å)", "energy_meV_per_magnetic_atom": -8.5}, {"order": "parallel spins", "energy_meV_per_magnetic_atom": 0}, {"order": "spins opposed in all of the Fe–Fe pairs at 3.48 Å, all at 6.15 Å and half at 6.29 Å", "energy_meV_per_magnetic_atom": 14.0}, {"order": "spins opposed in none of the Fe–Fe pairs at 3.48 Å, all at 6.15 Å and none at 6.29 Å", "energy_meV_per_magnetic_atom": 30}]}, "structure": {"cell": {"a": 12.023, "b": 3.474, "c": 6.154, "beta": 119.69}, "sites": [["Ni", "2a", 0, 0, 0], ["Fe", "2d", 0, 0.5, 0.5], ["Se", "4i", 0.1219, 0, 0.787], ["Se", "4i", 0.38, 0, 0.7156]], "relaxed_in": "r²SCAN+rVV10", "starting_structure": "a calculated one from the Alexandria database"}, "ground_state": {"method": "r²SCAN+rVV10", "program": "dft", "energy_above_hull_meV_per_atom": 55}, "notes_on_the_results": {"notes": ["By their coarse meshes of k-points, the list's energies can be several meV off.", "Another structure of this formula, one from the Materials Project in space group P2_1/c, lies 48 meV per atom below the crystal.", "Spins are parallel out to 6.15 Å, and opposed in all of the Fe–Fe pairs at 6.26 Å and in all at 6.35 Å. The spins form alternating (100) layers, 5.2 Å apart.", "This is the lowest state found from 18 collinear starts. The list's distances and energies, per Fe, are from rougher runs with fewer k-points, on the structure relaxed from parallel spins. With the two compared states relaxed and with the full k-points, this state lies 14.7 meV per Fe below parallel spins. The list leaves out further states, from +35 up.", "By our own fit to the orders' energies, the couplings compete. So a non-collinear order, which this search leaves out, may be lower."]}}